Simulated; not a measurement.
{"formula": "AgMnRhCl6", "space_group": "P-31c", "property": "band gap", "method": {"name": "HSE06, without phonons or spin–orbit coupling", "program": "dft", "known_error": "In our tests on 44 magnetic insulators of 3d metals, HSE06 missed the measured gap, mostly an edge of absorption, by 0.7 eV on average, and was usually too wide."}, "notes": ["HSE06's band edges were sought on its k-mesh, at points where the ground state's bands lie at or near their edges, and where its own levels pointed to a narrower gap. So a place that symmetry doesn't fix is usually taken from those bands, and is only rough.", "Excitations within a partly filled d shell can absorb light far below this gap.", "Coordinates of k are in the reciprocal axes of the conventional cell.", "The remaining notes are on the crystal's structure and ground state.", "r²SCAN+U can choose the wrong magnetic order, or give one to a crystal that really has none."], "caution": "The crystal's structure or ground state is in some doubt; see the notes after the results.", "structure": {"cell": {"a": 6.289, "c": 11.79}, "sites": [["Ag", "2b", 0, 0, 0], ["Mn", "2c", "1/3", "2/3", 0.25], ["Rh", "2d", "2/3", "1/3", 0.25], ["Cl", "12i", 0.0217, 0.3667, 0.6342]], "relaxed_in": "r²SCAN+U (U = 1.7 eV on Mn)", "starting_structure": "a calculated one from the Alexandria database"}, "values": {"band_gap_eV": 2.79, "gap_type": "indirect", "valence_top_at": "Γ", "conduction_bottom_at": "near k = (0.43, −0.19, 0.33)", "least_direct_gap_eV": 2.82, "least_direct_gap_at": "near k = (0.65, −0.32, 0.47)", "sizes_of_the_largest_moments_within_atomic_spheres_μB": {"Mn": 4.5}}, "ground_state": {"method": "r²SCAN+U", "program": "dft", "energy_above_hull_meV_per_atom": 11, "band_gap_eV": 1.67, "magnetic_order": "antiferromagnetic", "kind_of_order_is_decided_in_this_method": false}, "notes_on_the_results": {"notes": ["The remaining notes are on the crystal's structure and ground state.", "The magnetic order is undecided, since the lowest states are too close to rank with confidence.", "The gap depends on the order: in r²SCAN+U and on the same k-points, another state, with a net moment of 5.0 μB per formula unit, has a gap that is 0.14 eV narrower."]}, "run_times": {"this_property": ["HSE06 single point with band energies (18 atoms, 32 k-points, bands at 4 k-points, spin-polarised): 3.2 min on 16 vCPUs (Intel Xeon)."]}}